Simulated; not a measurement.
{"formula": "Sc4Ru7Ge6", "space_group": "Im-3m", "property": "pair of antisites", "of": {"defect": "Ge and Ru on each other's sites", "charge": 0}, "method": {"name": "r²SCAN supercell, relaxed in a fixed cell", "program": "dft", "known_error": "It wasn't checked against measurement; in our tests larger cells changed it by up to 0.52 eV, and may change it by more where the two atoms aren't neighbours or leave their sites."}, "notes": ["Two nearby atoms of unlike elements, from among Ge, Ru and Sc, were exchanged in a supercell of 68 atoms that repeats every 11.5 Å, and all atoms were relaxed in the fixed cell.", "An element's sites are numbered in the order in which the structure lists them."], "values": {"energy_to_exchange_two_nearby_atoms_eV": 1.1}, "structure": {"cell": {"a": 8.11}, "sites": [["Sc", "8c", 0.25, 0.25, 0.25], ["Ru", "2a", 0, 0, 0], ["Ru", "12d", 0.25, 0, 0.5], ["Ge", "12e", 0.3104, 0, 0]], "relaxed_in": "r²SCAN", "starting_structure": "a calculated one from the Materials Project"}, "ground_state": {"method": "r²SCAN", "program": "dft", "energy_above_hull_meV_per_atom": 12, "magnetic_order": "none"}, "notes_on_the_results": {"notes": ["The cheapest pair is Ge–Ru2 (2.54 Å), whose exchange takes 1.10 eV.", "The mean distance to the atoms that were nearest to each site goes from 2.54 to 2.49 Å with Ru on Ge's site (4 Ru and 1 Ge, which end at 2.34 to 2.55 Å) and from 2.54 to 2.64 Å with Ge on Ru2's site (1 Ru and 3 Ge).", "A learned potential (PET-OMat) gave DFT its first guess, and found no other low minimum by pushing the atoms around this pair, leaving aside any in which it goes back. Further pairs were relaxed only with that potential, which puts Ge–Ru1 (2.52 Å), Ru2–Sc (2.87 Å), Ru1–Sc (3.51 Å) and Ge–Sc (2.91 Å) higher, though it can misrank them."]}, "run_times": {"this_property": ["The learned potential PET-OMat, relaxations of a supercell with an antisite pair (68 atoms, 5 defect positions): 24 s on 16 vCPUs (AMD EPYC).", "r²SCAN relaxation in a fixed cell, 2 runs (68 atoms, 16 k-points): 34 s (5 steps) and 91 s (8 steps) on 16 vCPUs.", "r²SCAN single point, 3 runs (68 atoms): from 1.7 min (16 k-points, spin-polarised) to 1.8 min (5×5×5 k-mesh) on 16 vCPUs, summing to 5.2 min.", "r²SCAN single point, 2 runs (17 atoms): 9 s (4×4×4 k-mesh) and 47 s (500 k-points) on 4 vCPUs (Intel Xeon).", "Together these used 2.1 vCPU-hours.", "Its runs, timed or not, include those on the perfect crystal."]}}